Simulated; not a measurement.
{"formula": "SrSnF6", "space_group": "Fm-3m", "property": "Seebeck coefficient against doping and temperature", "of": {"carriers": "holes"}, "method": {"name": "Boltzmann equation at a constant relaxation time, on r²SCAN's bands with spin–orbit coupling", "program": "The DFT code and BoltzTraP2 26.3.1", "known_error": "In our only tests with gaps over 1 eV in r²SCAN, on three oxides and TiCoSb, whose gaps reach 2.2 eV, it fell short of all 14 measured coefficients, typically by a third."}, "notes": ["BoltzTraP2 interpolated the bands from 35 k-points that symmetry leaves distinct, and misses further points near the edges by about 1 meV.", "Each mass is that of one parabolic band with as many holes and the same conductivity or Seebeck coefficient.", "While one sign of carrier conducts, the coefficient depends on how the relaxation time changes with energy, and not on its length. The second set of values has scattering in proportion to the density of states, which in doped crystals missed measurements by more, nearly always falling short, and sometimes had the wrong sign.", "Doping only moves the Fermi level in the static crystal's bands, which is crude at 10²¹ per cm³. Phonon drag and polarons are left out, and whether the crystal can be so doped or so heated isn't calculated.", "The remaining notes are on the crystal's structure and ground state.", "The gap of a halide in r²SCAN is typically 25 to 35% too narrow, by our tests."], "caution": "Some of these results are doubtful; see the notes after them.", "structure": {"cell": {"a": 8.756}, "sites": [["Sr", "4a", 0, 0, 0], ["Sn", "4b", 0.5, 0.5, 0.5], ["F", "24e", 0.275, 0, 0]], "relaxed_in": "r²SCAN", "starting_structure": "a calculated one, made by putting other elements into a structure from the Materials Project or the Crystallography Open Database and relaxing it with the learned potential PET-OMat"}, "values": {"net_doping_per_cm3": [1e+18, 1e+19, 1e+20, 1e+21], "seebeck_coefficient_microvolt_per_K": {"300 K": [850, 652, 454, 255], "600 K": [893, 695, 496, 297], "900 K": [909, 711, 512, 313]}, "seebeck_coefficient_with_scattering_by_density_of_states_microvolt_per_K": {"300 K": [830, 632, 434, 238], "600 K": [896, 698, 500, 302], "900 K": [921, 723, 525, 326]}, "conductivity_over_relaxation_time_1e18_per_ohm_m_s": {"300 K": [0.0033, 0.033, 0.33, 3.2], "600 K": [0.0025, 0.025, 0.25, 2.4], "900 K": [0.0019, 0.019, 0.19, 1.9]}, "fermi_level_below_the_valence_band_top_eV": {"300 K": [-0.2, -0.14, -0.08, -0.02], "600 K": [-0.45, -0.33, -0.21, -0.09], "900 K": [-0.71, -0.53, -0.35, -0.17]}, "conductivity_mass_in_electron_masses": {"300 K": [8.6, 8.6, 8.6, 8.7], "600 K": [11, 11, 11, 12], "900 K": [14, 14, 14, 15]}, "seebeck_mass_in_electron_masses": {"300 K": [16, 16, 16, 15], "600 K": [11, 11, 11, 11], "900 K": [8.3, 8.3, 8.3, 8.1]}, "highest_power_factor_over_relaxation_time_1e10_W_per_m_K2_s": {"300 K": 21, "600 K": 21, "900 K": 19}, "doping_at_that_power_factor_per_cm3": {"300 K": 1e+21, "600 K": 1e+21, "900 K": 1e+21}, "seebeck_coefficient_at_that_power_factor_microvolt_per_K": {"300 K": 255, "600 K": 297, "900 K": 313}, "gap_of_these_bands_eV": 6.7}, "ground_state": {"method": "r²SCAN", "program": "dft", "energy_above_hull_meV_per_atom": 16, "magnetic_order": "none"}, "notes_on_the_results": {"notes": ["The holes are so heavy that they may hop rather than move in bands, which the calculation assumes.", "The bands have a gap of 6.70 eV, against a gap of 6.70 eV without spin–orbit coupling.", "Within 0.3 eV of their top, the valence bands have maxima at Γ (one valley, shared by 2 bands) and at Γ (one valley, 0.03 eV lower).", "The highest power factor is sought among the dopings of 10¹⁷ to 10²¹ per cm³ that give the coefficient the carriers' own sign, and leave the Fermi level within 0.5 eV of the gap. At 300, 600 and 900 K it is still rising at one of those limits.", "The remaining notes are on the crystal's structure and ground state.", "The crystal lies 16 meV per atom above another structure of this formula, one from our own calculations in space group P4_2/m."]}, "run_times": {"this_property": ["r²SCAN+SOC single point with band energies, 2 runs (8 atoms, 4×4×4 k-mesh): 9 s (bands at 2 k-points) and 10 s (bands at 16 k-points) on 4 vCPUs (AMD EPYC).", "r²SCAN+SOC single point with band energies (8 atoms, 4×4×4 k-mesh, bands at 45 k-points): 7 s on 16 vCPUs (AMD EPYC).", "BoltzTraP2, band interpolation and Boltzmann transport (8 atoms, 15 bands, 35 irreducible k-points): 9 s on 4 vCPUs (AMD EPYC).", "BoltzTraP2, band interpolation and search for valleys (8 atoms, 15 bands, 35 irreducible k-points): 4 s on 4 vCPUs (AMD EPYC).", "Together these used 4.0 vCPU-minutes."]}}